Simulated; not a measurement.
{"formula": "NbSe2", "space_group": "R-3m", "property": "electric field gradients and quadrupole couplings", "method": {"name": "r²SCAN+rVV10", "program": "dft", "known_error": "In our tests on 74 crystals, 83 quadrupole couplings of various elements lay typically 10% from the measured ones, and within 25% four times in five, though small ones can be far off."}, "notes": ["The gradients are for atoms at rest. Vzz is the tensor's principal value of largest size. A coupling is the size of eQVzz/h, for the isotope's tabulated quadrupole moment Q (Stone, IAEA, INDC(NDS)-0833, 2021)."], "caution": "Some of these results are doubtful; see the notes after them.", "structure": {"cell": {"a": 3.48, "c": 19.349}, "sites": [["Nb", "3a", 0, 0, 0], ["Se", "6c", 0, 0, 0.2479]], "relaxed_in": "r²SCAN+rVV10", "starting_structure": "a calculated one from the Alexandria database"}, "values": {"sites": {"Nb": {"Vzz_1e21_V_per_m2": -7.57, "asymmetry": 0.0, "Vzz_axis": "along c", "isotope": "93Nb", "quadrupole_coupling_size_MHz": 58.6, "highest_NQR_line_MHz": 9.77}, "Se": {"Vzz_1e21_V_per_m2": -3.99, "asymmetry": 0.0}}}, "measured": ["Measured on NbSe2 (P63/mmc): quadrupole coupling 62 MHz (for Nb, roughly, for ⁹³Nb, above the charge-density-wave transition, by nuclear magnetic resonance)."], "ground_state": {"method": "r²SCAN+rVV10", "program": "dft", "energy_above_hull_meV_per_atom": 55, "magnetic_order": "none"}, "notes_on_the_results": {"notes": ["By Löwdin's projections, Nb's d orbitals hold 4.09 electrons, and dxy + dx²−y² − (dxz + dyz)/2 − dz² is −0.14, with z along the axis of Vzz. These counts move charge from anions to cations, so they compare only between sites with like neighbours, and to about 0.03 electron. A positive imbalance makes Vzz more positive, but uneven p orbitals, which aren't counted, often outweigh it.", "At Se, a coarser mesh of k-points may change the gradient by up to a quarter, or by 0.04 × 10²¹ V/m² where it is small.", "The remaining notes are on the crystal's structure and ground state.", "The crystal lies 55 meV per atom above another structure of this formula, a measured one (COD 1539310) in space group P6_3/mmc."]}, "run_times": {"this_property": ["r²SCAN+rVV10 single point with electric field gradients, 2 runs (3 atoms): 7 s (6,250 k-points) and 11 s (16,384 k-points) on 16 vCPUs (AMD EPYC).", "r²SCAN+rVV10 single point (3 atoms, 3,200 k-points): 18 s on 4 vCPUs (Intel Xeon).", "Together these used 6.0 vCPU-minutes."]}}